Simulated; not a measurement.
{"formula": "LaIrPd2Al4", "space_group": "R-3m", "property": "plasma frequency and Fermi velocity", "method": {"name": "r²SCAN", "program": "The DFT code and BoltzTraP2 26.3.1", "known_error": "In our tests on 28 metals, its plasma frequencies missed the measured ones by 13% in the median and were mostly too high, most of all in the magnets Fe and FeSn, at 1.7 and 2.6 times the measured."}, "notes": ["BoltzTraP2 interpolated the bands from 169 irreducible k-points. The sums over the Fermi surface are at 300 K, without spin–orbit coupling. The plasma frequency is Drude's, unscreened. All electrons are taken to have one mean free path λ, which isn't calculated. Correlations that make electrons heavier are left out."], "structure": {"cell": {"a": 4.241, "c": 27.905}, "sites": [["La", "3a", 0, 0, 0], ["Ir", "3b", 0, 0, 0.5], ["Pd", "6c", 0, 0, 0.2302], ["Al", "6c", 0, 0, 0.1358], ["Al", "6c", 0, 0, 0.4085]], "relaxed_in": "r²SCAN", "starting_structure": "a calculated one from the Alexandria database"}, "values": {"plasma_frequency_eV": 4.12, "rms_fermi_velocity_1e5_m_per_s": 5.61, "resistivity_times_mean_free_path_1e-16_ohm_m2": 16.9, "lowest_plasma_frequency_eV": 2.97, "highest_plasma_frequency_eV": 4.59, "resistivity_times_mean_free_path_along_best_axis_1e-16_ohm_m2": 14.4, "resistivity_times_mean_free_path_along_worst_axis_1e-16_ohm_m2": 26.2}, "ground_state": {"method": "r²SCAN", "program": "dft", "energy_above_hull_meV_per_atom": 83, "magnetic_order": "none"}, "notes_on_the_results": {"notes": ["The plasma frequency is 4.59 eV in the ab plane and 2.97 along c, with a root mean square of 4.12. On their own k-mesh, these sums have 0.37 states per eV and atom at the Fermi level.", "The resistivity times λ is 14.4 × 10⁻¹⁶ Ω m² in the ab plane and 26.2 along c, with a harmonic mean of 16.9."]}, "run_times": {"this_property": ["r²SCAN single point with band energies (8 atoms, 392 k-points, bands at 66 k-points): 11 s on 4 vCPUs (AMD EPYC).", "r²SCAN single point with band energies, 2 runs (8 atoms, 392 k-points): 6 s (bands at 169 k-points) and 8 s (bands at 320 k-points) on 16 vCPUs (AMD EPYC).", "BoltzTraP2, band interpolation and Boltzmann transport, 2 runs (8 atoms, 5 bands): 5 s (66 irreducible k-points) and 5 s (169 irreducible k-points) on 4 vCPUs (Intel Xeon).", "Together these used 5.1 vCPU-minutes."]}}